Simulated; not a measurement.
{"material": "amorphous Zr₀.₈Hf₀.₂O₂ on Si", "family": "amorphous insulators on silicon, germanium and other cubic channels", "design": {"channel": "Si", "host": "Zr", "guest": "Hf", "share": 0.2, "nitrogen": 0}, "what": "one cell of amorphous Zr₀.₈Hf₀.₂O₂", "formula": "Hf7Zr28O70", "method": "Quenched from the melt with the learned potential PET-MAD, which also gave the vibrations, and relaxed with its cell in r²SCAN (our DFT code). The gap with vibrations is from one snapshot, so its difference from the gap at rest is noisy. A gap is at Γ. It passes over one filled level for every 20 anions, and up to as many empty ones that are spread over fewer than ten atoms. The optical permittivity is from r²SCAN in VASP.", "check_against_measurements": {"summary": "This method failed its check, against internal photoemission from one group on 12 channels and photoemission from seven groups on silicon. Between channels, a change in the insulator's conduction edge over the channel's valence edge was 0.68 eV off (root mean square), where 0.5 was allowed and predicting no change gives 0.70. A change of insulator was 0.69 eV off for electrons, against 0.64, and 0.87 for holes, against 0.92. Without silica, both were about twice as far off as predicting no change. Against internal photoemission, the conduction edges of insulators other than silica lay 0.5 eV too low on silicon, on average, and 0.5 eV too high on germanium. Barriers for holes were 0.7 eV too high on average, and Al₂O₃'s and HfO₂'s on silicon 0.9 to 2.3 eV too high. Nine of the alloy channels weren't compared, SiGe among them. The channel's gap, which the barrier for electrons subtracts, is unchecked, as are the density, the permittivity and the bonds.", "properties": {}}, "caveats": ["By our own rule, a cell is partly crystallised if its cations' strongest Bragg peak is over half a perfect crystal's. Glassy ones have 0.15 to 0.4 of it, and some lie between.", "The hybrid's gaps of these glasses can miss those of real films by about 2 eV either way. Silica's is 9.9 eV against a measured 8.9 (Afanas'ev and Stesmans, 2000)."], "quench_ps": 14.1, "partly_crystallised": false, "density_g_cm3": 6.13, "optical_permittivity_zz": 4.498, "gap_ev": {"r2scan": 4.286, "hse06": 5.384, "dielectric_dependent_pbe0": 5.886, "dielectric_dependent_pbe0_with_vibrations": 5.607}, "cations": {"Hf": {"anions_around": 6.714, "median_bond_angstrom": 2.104}, "Zr": {"anions_around": 6.75, "median_bond_angstrom": 2.145}}, "largest_force_left_ev_angstrom": 0.021, "structure_from_learned_potential": {"lattice_angstrom": [[11.03, 0.0, 0.0], [0.0, 11.03, 0.0], [0.0, 0.0, 11.03]], "sites_fractional": [["Zr", 0.1983, 0.9481, 0.492], ["O", 0.883, 0.8734, 0.9589], ["Zr", 0.4762, 0.6673, 0.0798], ["Zr", 0.836, 0.4638, 0.8259], ["Hf", 0.8049, 0.6888, 0.5429], ["O", 0.0827, 0.7403, 0.9664], ["O", 0.3734, 0.5447, 0.2368], ["Zr", 0.7249, 0.1485, 0.8348], ["Zr", 0.6907, 0.9324, 0.6538], ["O", 0.9404, 0.6079, 0.8527], ["Zr", 0.0214, 0.5726, 0.0321], ["O", 0.7241, 0.329, 0.9011], ["O", 0.6058, 0.1067, 0.6628], ["O", 0.955, 0.2986, 0.433], ["O", 0.8787, 0.3138, 0.7126], ["O", 0.438, 0.1595, 0.5078], ["O", 0.752, 0.1168, 0.0283], ["Zr", 0.7827, 0.589, 0.2552], ["O", 0.5401, 0.22, 0.8471], ["O", 0.723, 0.7299, 0.3655], ["O", 0.7952, 0.1019, 0.3659], ["Zr", 0.2643, 0.6564, 0.857], ["O", 0.1219, 0.9834, 0.988], ["Hf", 0.9924, 0.1514, 0.7273], ["Hf", 0.485, 0.8952, 0.9061], ["O", 0.6163, 0.9697, 0.4766], ["Zr", 0.231, 0.6559, 0.3015], ["O", 0.6151, 0.9239, 0.2314], ["O", 0.3634, 0.3075, 0.6919], ["O", 0.1453, 0.7393, 0.7416], ["O", 0.7771, 0.5372, 0.6591], ["O", 0.598, 0.6105, 0.2194], ["O", 0.5408, 0.4805, 0.4173], ["O", 0.6949, 0.3053, 0.5316], ["Hf", 0.1271, 0.6303, 0.5874], ["O", 0.4581, 0.6569, 0.8742], ["O", 0.538, 0.2371, 0.3186], ["Zr", 0.6067, 0.6623, 0.7535], ["Hf", 0.753, 0.9212, 0.3552], ["O", 0.0247, 0.4756, 0.5939], ["O", 0.3131, 0.355, 0.4543], ["O", 0.7728, 0.7714, 0.7336], ["Zr", 0.0577, 0.1575, 0.0346], ["Zr", 0.4373, 0.181, 0.0295], ["O", 0.6121, 0.7881, 0.0034], ["Zr", 0.6223, 0.1604, 0.462], ["O", 0.5269, 0.4857, 0.7165], ["O", 0.0474, 0.0399, 0.1883], ["Zr", 0.8457, 0.3981, 0.545], ["O", 0.9025, 0.658, 0.1444], ["O", 0.3718, 0.3161, 0.1862], ["O", 0.9013, 0.4307, 0.0068], ["O", 0.1525, 0.1716, 0.8413], ["Zr", 0.2172, 0.3474, 0.796], ["Zr", 0.4276, 0.1389, 0.6931], ["O", 0.1684, 0.2887, 0.0571], ["O", 0.5393, 0.8417, 0.7329], ["O", 0.969, 0.7143, 0.6147], ["O", 0.3926, 0.8376, 0.0695], ["O", 0.8165, 0.873, 0.5229], ["Zr", 0.7251, 0.9345, 0.0516], ["O", 0.1215, 0.2664, 0.6396], ["O", 0.2578, 0.5231, 0.6963], ["O", 0.826, 0.0666, 0.6975], ["Zr", 0.0214, 0.8689, 0.1065], ["Zr", 0.9622, 0.7853, 0.804], ["O", 0.615, 0.6903, 0.5647], ["O", 0.1333, 0.5251, 0.1725], ["O", 0.1318, 0.7799, 0.2184], ["O", 0.9265, 0.1751, 0.8958], ["O", 0.3163, 0.8363, 0.8519], ["Zr", 0.3417, 0.1959, 0.3421], ["O", 0.183, 0.7696, 0.4691], ["Zr", 0.2067, 0.9756, 0.8244], ["Hf", 0.9797, 0.1417, 0.3283], ["O", 0.8482, 0.5472, 0.4222], ["Zr", 0.7839, 0.2953, 0.0822], ["O", 0.3594, 0.342, 0.9276], ["Zr", 0.4326, 0.9377, 0.2115], ["O", 0.8494, 0.9024, 0.1943], ["O", 0.9322, 0.2341, 0.1652], ["O", 0.1538, 0.5388, 0.4206], ["Zr", 0.5248, 0.6646, 0.4001], ["O", 0.1561, 0.2225, 0.3488], ["O", 0.3786, 0.6249, 0.5069], ["Zr", 0.5466, 0.4059, 0.8882], ["O", 0.3185, 0.0024, 0.37], ["O", 0.2984, 0.6262, 0.035], ["O", 0.4052, 0.7689, 0.2996], ["O", 0.7294, 0.414, 0.2165], ["O", 0.2801, 0.0164, 0.6465], ["O", 0.3784, 0.0595, 0.868], ["O", 0.161, 0.4886, 0.9125], ["Hf", 0.1267, 0.3601, 0.478], ["O", 0.5304, 0.0215, 0.0449], ["O", 0.0416, 0.9668, 0.7408], ["Zr", 0.5316, 0.4098, 0.2311], ["O", 0.6646, 0.9783, 0.8599], ["O", 0.5819, 0.283, 0.0805], ["O", 0.3497, 0.0971, 0.1699], ["Zr", 0.2763, 0.4418, 0.0866], ["O", 0.0442, 0.0266, 0.4576], ["O", 0.681, 0.5493, 0.8847], ["Zr", 0.4167, 0.4597, 0.5663], ["O", 0.4919, 0.484, 0.0496]]}, "structure_after_r2scan": {"lattice_angstrom": [[11.117, -0.115, 0.16], [-0.115, 11.179, -0.03], [0.16, -0.03, 10.735]], "sites_fractional": [["Zr", 0.1894, 0.9461, 0.5036], ["O", 0.8838, 0.8723, 0.9523], ["Zr", 0.4727, 0.6724, 0.0882], ["Zr", 0.8362, 0.4643, 0.8229], ["Hf", 0.8069, 0.6895, 0.5414], ["O", 0.0848, 0.7395, 0.9657], ["O", 0.3695, 0.5387, 0.2451], ["Zr", 0.7333, 0.1573, 0.8254], ["Zr", 0.6938, 0.933, 0.6545], ["O", 0.9472, 0.6037, 0.8501], ["Zr", 0.0236, 0.5711, 0.0331], ["O", 0.7283, 0.3307, 0.9048], ["O", 0.6135, 0.1101, 0.6577], ["O", 0.9569, 0.3046, 0.4271], ["O", 0.8627, 0.3114, 0.7073], ["O", 0.4409, 0.1565, 0.5078], ["O", 0.7545, 0.1216, 0.0274], ["Zr", 0.7792, 0.5899, 0.25], ["O", 0.5455, 0.2213, 0.8448], ["O", 0.724, 0.7297, 0.362], ["O", 0.7986, 0.0975, 0.3667], ["Zr", 0.2649, 0.6613, 0.8637], ["O", 0.1159, 0.981, 0.9882], ["Hf", 0.0024, 0.1343, 0.7056], ["Hf", 0.4856, 0.901, 0.9076], ["O", 0.6154, 0.9656, 0.478], ["Zr", 0.2293, 0.6592, 0.2937], ["O", 0.6142, 0.9258, 0.2299], ["O", 0.3593, 0.3007, 0.6968], ["O", 0.152, 0.736, 0.74], ["O", 0.7776, 0.5379, 0.6582], ["O", 0.5953, 0.6088, 0.2196], ["O", 0.5349, 0.4822, 0.4225], ["O", 0.6933, 0.3072, 0.5143], ["Hf", 0.1285, 0.6278, 0.5873], ["O", 0.4533, 0.657, 0.8783], ["O", 0.5345, 0.236, 0.3139], ["Zr", 0.6078, 0.6634, 0.7605], ["Hf", 0.7496, 0.9175, 0.3532], ["O", 0.0189, 0.4781, 0.5913], ["O", 0.3125, 0.3509, 0.4589], ["O", 0.7748, 0.7697, 0.7343], ["Zr", 0.0521, 0.1532, 0.0268], ["Zr", 0.4392, 0.182, 0.0315], ["O", 0.6104, 0.792, 0.9989], ["Zr", 0.6242, 0.1584, 0.4548], ["O", 0.5258, 0.4854, 0.7211], ["O", 0.0414, 0.0376, 0.1942], ["Zr", 0.8426, 0.3995, 0.5387], ["O", 0.9044, 0.6641, 0.1414], ["O", 0.3653, 0.3137, 0.186], ["O", 0.902, 0.4318, 0.0102], ["O", 0.1567, 0.1555, 0.8299], ["Zr", 0.2149, 0.3376, 0.8116], ["Zr", 0.4333, 0.1405, 0.6951], ["O", 0.1628, 0.2915, 0.0244], ["O", 0.5441, 0.8401, 0.735], ["O", 0.972, 0.7148, 0.6099], ["O", 0.394, 0.8431, 0.0712], ["O", 0.8196, 0.8722, 0.5195], ["Zr", 0.7247, 0.9393, 0.0453], ["O", 0.116, 0.2753, 0.6444], ["O", 0.2524, 0.5131, 0.6949], ["O", 0.8321, 0.0646, 0.6878], ["Zr", 0.0157, 0.8646, 0.1076], ["Zr", 0.9633, 0.7804, 0.8014], ["O", 0.6187, 0.6879, 0.5681], ["O", 0.129, 0.5184, 0.1757], ["O", 0.1222, 0.7783, 0.2198], ["O", 0.9333, 0.1691, 0.8823], ["O", 0.3201, 0.8378, 0.853], ["Zr", 0.339, 0.1946, 0.3465], ["O", 0.184, 0.7692, 0.4659], ["Zr", 0.21, 0.9713, 0.825], ["Hf", 0.9814, 0.1441, 0.3329], ["O", 0.8478, 0.5499, 0.4159], ["Zr", 0.7847, 0.2967, 0.0875], ["O", 0.365, 0.3405, 0.931], ["Zr", 0.433, 0.9411, 0.2163], ["O", 0.8446, 0.9018, 0.1883], ["O", 0.935, 0.2339, 0.164], ["O", 0.1637, 0.5381, 0.4196], ["Zr", 0.5217, 0.6625, 0.407], ["O", 0.1566, 0.2253, 0.3448], ["O", 0.3804, 0.6288, 0.5206], ["Zr", 0.5506, 0.4048, 0.8937], ["O", 0.3089, 0.0008, 0.3763], ["O", 0.2939, 0.6359, 0.0541], ["O", 0.4086, 0.7635, 0.2917], ["O", 0.7235, 0.4148, 0.2201], ["O", 0.2877, 0.012, 0.6458], ["O", 0.3802, 0.0594, 0.8718], ["O", 0.1706, 0.4949, 0.9198], ["Hf", 0.1267, 0.3635, 0.4777], ["O", 0.5327, 0.0262, 0.0486], ["O", 0.0513, 0.9548, 0.7299], ["Zr", 0.5249, 0.4119, 0.2337], ["O", 0.6686, 0.9853, 0.8556], ["O", 0.579, 0.2916, 0.0777], ["O", 0.347, 0.0949, 0.1717], ["Zr", 0.2767, 0.4428, 0.0893], ["O", 0.0462, 0.0546, 0.4916], ["O", 0.6817, 0.5485, 0.8897], ["Zr", 0.408, 0.4597, 0.5774], ["O", 0.4834, 0.4892, 0.0515]]}, "run_times": ["r²SCAN and HSE06 on the channel's crystal in our DFT code (8 atoms): 26 s on 16 vCPUs (Intel Xeon).", "melt, quench and vibrations of the glass with PET-MAD, 6 runs (105 atoms): 776 to 2,480 s each on 4 vCPUs (AMD EPYC, Intel Xeon).", "r²SCAN relaxation of the glass in our DFT code, 6 runs (105 atoms): 126 to 591 s each on 16 vCPUs (AMD EPYC, Intel Xeon).", "levels of the glass in our DFT code, once with HSE06 and twice with dielectric-dependent PBE0, 6 runs (105 atoms): 230 to 538 s each on 16 vCPUs (AMD EPYC, Intel Xeon).", "melt and quench of the insulator on the channel with PET-MAD, 10 runs (209 atoms): 1,009 to 3,048 s each on 16 vCPUs (AMD EPYC).", "r²SCAN relaxation of the stack in our DFT code, 10 runs (209 atoms): 122 to 432 s each on 16 vCPUs (AMD EPYC, Intel Xeon)."]}